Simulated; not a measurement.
{"formula": "La5Pd2In", "space_group": "I4/mcm", "property": "relaxed structure and formation energy", "method": {"name": "r²SCAN", "program": "dft", "known_error": "On alloys and other crystals with few anions or none in our tests, it missed measured formation enthalpies by 0.05 eV per atom and volumes by 1.5% on average. Its competing phases and elements may have used any of our builds. Put on one zero, their energies agreed within 0.13 meV per atom in nine of ten, but about one magnetic run in fifty ended in another state."}, "notes": ["A learned potential took the relaxation's first steps, and DFT finished it. No distortion of lower symmetry was looked for, except any that an order of spins or orbitals brings, so the crystal may be unstable against one.", "The hull is built from a list of measured and predicted phases of these elements, in the same method. Most of those were relaxed by a learned potential and then loosely by DFT, which in a few left the potential's cell as it was.", "In our tests the cohesive energies of 22 transition metals missed by 0.4 eV per atom on average, and a compound carries its elements' errors in proportion.", "The states at the Fermi level are averaged over about 0.1 eV.", "A label such as La1 counts that element's sites, in the structure's order.", "The formation energy is relative to double hcp La, fcc Pd (ferromagnetic in r²SCAN, unlike the real metal; the moments lower that metal by about 10 meV per Pd atom) and tetragonal In.", "Our list of phases has no other structure of this formula, so none was compared."], "caution": "Some of these results are doubtful; see the notes after them.", "values": {"formation_energy_eV_per_atom": -0.601, "energy_above_hull_meV_per_atom": 17, "cohesive_energy_eV_per_atom": 4.38, "band_gap_eV": 0.0, "states_at_fermi_level_per_eV_per_atom": 0.83, "unenhanced_sommerfeld_coefficient_mJ_per_K2_per_mol_of_atoms": 1.96, "density_g_per_cm3": 7.08, "volume_Å3_per_atom": 29.98, "magnetic_order": "ferromagnetic", "kind_of_order_is_decided_in_this_method": false, "net_moment_μB_per_formula_unit": 0.52, "dimensions_of_bonding": 3, "is_polar": false, "nearest_neighbours_Å": {"Pd–Pd": 3.08, "La–Pd": 3.12, "La–In": 3.47}, "neighbours": {"La1": "4 Pd at 3.23 Å, 2 In at 3.51 Å and 8 La at 3.69 Å", "La2": "3 Pd (2 at 3.12 and 1 at 3.15 Å), 2 In at 3.47 Å and 7 La at 3.69 to 4.03 Å", "Pd": "1 Pd at 3.08 Å and 8 La (4 at 3.12, 2 at 3.15 and 2 at 3.23 Å)", "In": "10 La (8 at 3.47 and 2 at 3.51 Å)"}, "lowest_mixture_of_other_formulas": [{"formula": "LaPd", "space_group": "Cmcm", "share_of_atoms": 0.5, "formation_energy_eV_per_atom": -0.844, "structure_is_from": "the Materials Project"}, {"formula": "La3In", "space_group": "P6_3/mmc", "share_of_atoms": 0.5, "formation_energy_eV_per_atom": -0.392, "structure_is_by_analogy": true}], "energy_above_that_mixture_meV_per_atom": 17}, "structure": {"cell": {"a": 8.266, "c": 14.04}, "sites": [["La", "4c", 0, 0, 0], ["La", "16l", 0.1587, 0.6587, 0.1409], ["Pd", "8h", 0.3681, 0.8681, 0], ["In", "4a", 0, 0, 0.25]], "relaxed_in": "r²SCAN", "before_relaxation": {"source": "a calculated one from the Alexandria database", "space_group": "I4/mcm", "cell": {"a": 8.264, "c": 13.999}, "sites": [["La", "4c", 0, 0, 0], ["La", "16l", 0.1594, 0.6594, 0.1416], ["Pd", "8h", 0.3687, 0.8687, 0], ["In", "4a", 0, 0, 0.25]]}}, "notes_on_the_results": {"notes": ["The La₃In in the mixture lies 6 meV per atom below a measured form, which is in space group Pm-3m (COD 1538828).", "The relaxed crystal is itself among the listed phases, one from Alexandria.", "The magnetic order is undecided, since the lowest states are too close to rank with confidence. DFT often gives a metal weak moments that the real one lacks, so this one's may not be real."]}, "run_times": {"relaxation_and_ground_state": ["The learned potential PET-MAD, first guess at the structure, which DFT may not use (16 atoms): 19 s on 4 vCPUs (AMD EPYC).", "r²SCAN single point, 7 runs (16 atoms): from 32 s (75 k-points, light settings) to 1.7 min (75 k-points, spin-polarised, light settings) on 4 vCPUs (Intel Xeon), summing to 9.5 min.", "r²SCAN single point, 4 runs (16 atoms, spin-polarised): from 40 s (75 k-points, light settings) to 2.2 min (200 k-points) on 16 vCPUs, summing to 4.9 min.", "r²SCAN relaxation (16 atoms, 5×5×5 k-mesh, spin-polarised, 5 steps): 43 s on 16 vCPUs (AMD EPYC).", "r²SCAN single point with band energies (16 atoms, 200 k-points, bands at 61 k-points, spin-polarised): 2.0 min on 16 vCPUs (Intel Xeon).", "Together these used 2.7 vCPU-hours."]}}